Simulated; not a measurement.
{"material": "amorphous Ag₂₁Te₇₉", "family": "selector and phase-change alloys", "design": {"base": "Te", "second": "Ag", "second_percent": 21, "third": null, "third_percent": 0, "fourth": null, "fourth_percent": 0}, "nominal_atomic_percent": {"Ag": 21.0, "Te": 79.0}, "method": "One cell of this glass, which learned potentials quenched from the melt and DFT then relaxed. One cell's values scatter about the glass's. The melts were cooled under a load, which was chosen to bring six trial glasses near their measured densities. So fast a quench leaves more disorder than a real glass has, and the composition may really crystallise or unmix. VASP then calculated the cells in r²SCAN+rVV10 at one k-point, without spin. A learned potential proposes how the ions follow a strain or a field, and directions in which it slides are pinned. That can leave one cell's modulus a fifth too high. The moduli are Voigt's averages, an upper bound. Neighbours are counted within 0.4 Å of the sum of their covalent radii but not across four-membered rings, and their means are over the atoms. The mean bond length averages each kind of bond's median. The formation energy is from the elements' crystals and molecules, with no correction. The electrons' responses are plain r²SCAN's. The spectrum is of independent electrons on a finer mesh, with the empty bands raised by HSE06's shift. Tauc's line is fitted where α is 100,000 to 400,000 per cm. The index is at 1550 nm, from that spectrum alone. The index leaves out the defects' absorption, below the Tauc gap or under 0.25 eV in r²SCAN. A nearly gapless cell's index can be a fifth from the others'.", "check_against_measurements": {"summary": "Against measurements on chalcogenide films and glasses, this method's mean error, and its root-mean-square error in a change, were: density 3% low and 4% (32 cases, and 1 with no value); Young's modulus 14% low and 20% (32 cases); index 7% high and 11% (18 cases); dielectric constant κ 4% high and 24% (8 cases, and 2 with no value); Tauc gap 22% low and 29% (27 cases). Over amorphous materials of all sorts, they were 1% high and 2% for 50 bond lengths, and 1% high and 13% for 53 coordination numbers. Between like materials the Tauc gap did no better than predicting no change. There were too few cases to judge dielectric constant κ. No formation energy or thermal conductivity was compared.", "properties": {"density": {"bar": "met", "least_change_taken_as_resolved": "10%"}, "Young's modulus": {"bar": "missed, with an error in a change of 20%, against a bar of 13% and 44% for predicting no change", "least_change_taken_as_resolved": "22%"}, "refractive index": {"bar": "missed, with an error in a change of 11%, against a bar of 3.5% and 22% for predicting no change", "least_change_taken_as_resolved": "13%"}, "mean bond length": {"bar": "missed, with an error in a change of 2.7% among films, against a bar of 2% and 22% for predicting no change", "least_change_taken_as_resolved": "4%"}, "mean coordination number": {"bar": "missed, with an error in a change of 13% (15% among films), against a bar of 10% and 69% for predicting no change", "least_change_taken_as_resolved": "17%"}}, "failed": {"Tauc gap, between like materials": "an error in a change of 29%, against a bar of 9% and 24% for predicting no change"}}, "atoms_in_the_cell": {"Ag": 22, "Te": 81}, "density_g_per_cm3": 6.593, "youngs_modulus_gpa": 32.52, "mean_coordination": 3.631, "mean_bond_length_angstrom": 2.89, "formation_energy_ev_per_atom": 0.064, "refractive_index": 5.692, "bulk_modulus_gpa": 29.958, "shear_modulus_gpa": 12.327, "hse06_gap_between_levels_at_gamma_ev": 0.382, "failures": ["It gave no response to a field. Its gap in r²SCAN is under 0.25 eV, which is too narrow for a finite field."], "structure_from_the_learned_potential": {"cubic_cell_side_angstrom": 14.569, "positions_angstrom": {"Ag": [[4.869, 7.412, 9.642], [8.788, 11.047, 8.304], [7.055, 5.931, 0.143], [7.001, 2.178, 9.899], [0.614, 7.063, 3.621], [13.39, 10.911, 13.828], [1.792, 3.518, 0.07], [9.771, 1.704, 10.087], [5.814, 5.305, 3.913], [1.231, 2.6, 9.505], [13.339, 8.066, 14.503], [3.347, 3.899, 10.944], [2.629, 11.69, 2.508], [4.1, 9.254, 12.13], [11.274, 4.034, 6.888], [8.684, 8.562, 2.712], [9.533, 7.537, 10.729], [6.877, 0.202, 5.811], [4.971, 12.334, 1.036], [2.865, 9.412, 4.242], [1.68, 0.587, 5.278], [13.312, 6.407, 12.039]], "Te": [[11.34, 4.718, 13.477], [11.46, 8.564, 12.447], [11.372, 11.119, 1.104], [3.465, 4.018, 2.623], [1.595, 10.204, 11.05], [4.99, 12.744, 5.738], [12.789, 9.668, 8.648], [12.503, 2.258, 9.689], [0.56, 12.831, 6.457], [13.444, 2.736, 0.943], [13.593, 12.193, 3.727], [6.95, 4.672, 12.174], [7.263, 3.03, 5.815], [4.145, 7.164, 5.283], [5.254, 0.543, 1.517], [12.538, 5.866, 3.541], [13.63, 2.442, 6.849], [9.824, 8.346, 8.138], [1.784, 4.831, 4.874], [1.048, 13.941, 2.612], [9.845, 4.788, 10.954], [8.938, 10.024, 0.235], [0.651, 4.828, 7.708], [11.318, 6.657, 5.937], [11.659, 8.44, 2.349], [0.793, 14.487, 10.727], [2.896, 6.622, 11.844], [9.784, 4.505, 2.576], [8.742, 3.67, 8.202], [2.826, 0.951, 14.098], [8.662, 11.01, 4.232], [3.845, 1.21, 11.547], [12.818, 13.851, 9.756], [0.254, 5.881, 0.851], [5.909, 0.057, 8.496], [5.477, 4.578, 9.351], [4.014, 1.427, 3.885], [6.43, 10.385, 6.859], [10.13, 2.636, 4.719], [5.107, 11.027, 3.525], [6.713, 1.773, 12.716], [10.602, 0.584, 12.574], [5.995, 7.975, 1.804], [7.908, 10.307, 10.926], [1.686, 10.054, 6.744], [8.663, 13.838, 9.051], [6.891, 7.745, 11.557], [1.29, 9.653, 14.014], [2.972, 6.851, 1.347], [12.031, 0.014, 4.099], [14.412, 13.463, 0.037], [7.328, 7.424, 7.19], [9.386, 12.563, 12.566], [2.412, 12.383, 13.919], [5.647, 9.906, 14.391], [7.141, 3.746, 1.953], [3.175, 1.305, 7.68], [4.602, 3.771, 6.818], [4.335, 5.236, 13.952], [11.82, 0.381, 1.32], [6.71, 13.416, 13.455], [0.692, 9.61, 2.478], [13.401, 2.206, 12.568], [9.712, 14.374, 6.493], [13.823, 8.572, 6.19], [7.722, 0.542, 3.162], [9.778, 6.686, 0.1], [2.673, 7.217, 7.741], [5.506, 11.793, 11.09], [12.285, 5.198, 9.458], [8.314, 6.517, 4.641], [12.039, 11.157, 11.366], [8.962, 1.881, 14.46], [11.355, 10.314, 4.921], [0.599, 7.77, 10.22], [2.306, 13.204, 8.745], [0.033, 2.694, 4.185], [11.354, 11.887, 7.396], [0.722, 4.236, 11.995], [8.55, 12.714, 2.016], [4.522, 10.145, 8.881]]}}, "structure_relaxed_by_dft": {"cubic_cell_side_angstrom": 14.737, "positions_angstrom": {"Ag": [[5.14, 7.493, 10.271], [8.96, 11.198, 8.328], [7.008, 6.255, 0.221], [7.007, 2.158, 10.186], [0.785, 7.147, 3.58], [13.255, 11.521, 13.909], [1.961, 3.7, 14.207], [9.784, 1.732, 10.474], [5.907, 5.607, 3.985], [1.34, 3.231, 8.922], [13.409, 7.375, 14.399], [3.463, 2.801, 10.826], [2.524, 11.853, 2.47], [3.919, 9.563, 12.118], [11.217, 4.191, 7.024], [8.384, 8.724, 3.036], [9.677, 7.59, 10.835], [6.88, 0.319, 6.005], [5.316, 12.658, 1.153], [2.75, 9.4, 4.11], [1.956, 0.502, 5.234], [13.743, 6.305, 11.749]], "Te": [[11.866, 4.255, 13.621], [11.897, 8.351, 12.352], [11.358, 11.004, 1.054], [3.643, 4.089, 2.615], [1.306, 10.367, 11.276], [5.055, 12.893, 5.88], [12.986, 9.784, 8.517], [12.476, 2.0, 9.732], [0.64, 13.22, 6.649], [13.606, 2.809, 0.846], [13.648, 12.717, 3.691], [7.28, 4.659, 12.546], [7.161, 3.216, 6.122], [4.384, 7.481, 5.312], [5.523, 0.646, 1.64], [12.869, 5.817, 3.611], [13.809, 2.728, 6.892], [10.085, 8.381, 8.262], [2.066, 5.061, 4.976], [1.025, 14.209, 2.585], [10.055, 4.811, 11.174], [9.322, 9.751, 14.433], [0.6, 5.505, 7.495], [11.465, 6.81, 5.885], [12.217, 8.228, 2.164], [0.623, 14.31, 11.244], [2.939, 6.884, 11.972], [9.954, 4.432, 2.709], [8.749, 3.789, 8.48], [2.856, 1.166, 14.721], [8.582, 11.232, 4.087], [3.443, 0.363, 12.132], [12.784, 13.742, 9.909], [0.433, 5.655, 0.839], [6.025, 0.043, 8.746], [5.491, 4.522, 9.965], [4.237, 1.568, 3.97], [6.616, 10.489, 6.848], [10.065, 2.699, 4.998], [4.969, 11.316, 3.573], [6.789, 1.576, 12.996], [10.787, 0.259, 12.852], [5.798, 8.344, 1.735], [7.892, 10.251, 10.823], [1.672, 10.301, 6.666], [8.751, 14.01, 9.243], [7.297, 7.701, 12.181], [0.799, 9.596, 14.234], [2.964, 6.953, 1.375], [12.196, 0.384, 4.194], [0.036, 13.702, 14.416], [7.487, 7.553, 7.406], [9.403, 12.3, 12.399], [2.31, 12.013, 14.303], [5.394, 10.224, 14.479], [7.245, 4.133, 2.089], [3.256, 1.53, 7.851], [4.628, 4.063, 7.236], [4.293, 5.521, 14.046], [11.839, 0.558, 1.379], [6.627, 13.404, 13.41], [0.463, 9.748, 2.513], [13.596, 2.215, 12.414], [9.747, 14.679, 6.674], [14.02, 8.971, 6.057], [7.847, 0.481, 3.34], [9.652, 7.215, 1.03], [2.689, 7.519, 7.814], [5.443, 11.826, 11.09], [12.377, 4.982, 9.483], [8.451, 6.65, 4.91], [12.126, 11.139, 11.437], [9.097, 1.5, 14.67], [11.184, 10.65, 4.923], [0.629, 7.994, 10.005], [2.252, 13.564, 8.913], [0.367, 2.805, 4.427], [11.441, 12.061, 7.36], [0.923, 4.133, 11.591], [9.193, 13.129, 2.051], [4.722, 9.986, 8.861]]}}, "run_times": ["melt and quench on the learned potential PET-MAD-S 1.6 (with VASP's single points, to correct its pressure), 6 runs (97 to 104 atoms): 4,708 to 5,902 s each on 4 vCPUs (AMD EPYC).", "r²SCAN+rVV10 relaxation in VASP, 6 runs (97 to 104 atoms): 1,238 to 3,081 s each on 16 vCPUs (AMD EPYC).", "a step, with no result, 4 runs: 96 to 354 s each on 16 vCPUs (AMD EPYC).", "r²SCAN+rVV10 elastic constants in VASP, 5 runs (97 to 104 atoms): 1,398 to 2,462 s each on 16 vCPUs (AMD EPYC, Intel Xeon).", "HSE06 levels in VASP, 4 runs (97 to 104 atoms): 287 to 372 s each on 16 vCPUs (AMD EPYC).", "r²SCAN optical spectrum in VASP, 4 runs (97 to 104 atoms): 992 to 1,500 s each on 16 vCPUs (AMD EPYC).", "r²SCAN+rVV10 elastic constants in VASP, with no result: 298 s on 16 vCPUs (AMD EPYC)."]}